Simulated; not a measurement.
{"formula": "La8Co2Ru", "space_group": "C2/m", "property": "electric field gradients and quadrupole couplings", "method": {"name": "r²SCAN", "program": "dft", "known_error": "In our tests on 74 crystals, 83 quadrupole couplings of various elements lay typically 10% from the measured ones, and within 25% four times in five, though small ones can be far off."}, "notes": ["The gradients are for atoms at rest. Vzz is the tensor's principal value of largest size. A coupling is the size of eQVzz/h, for the isotope's tabulated quadrupole moment Q (Stone, IAEA, INDC(NDS)-0833, 2021). A site's number counts its element's sites in the structure's order.", "At La1, La2, La3 and Ru, a coarser mesh of k-points may change the gradient by up to a quarter, or by 0.04 × 10²¹ V/m² where it is small.", "The remaining notes are on the crystal's structure and ground state.", "r²SCAN puts the magnetic metals Cr, Fe and Co too low in energy beside many of their compounds, so one that has been made can seem unstable, most of all where that element is among its competing phases."], "caution": "Some of these results are doubtful; see the notes after them.", "values": {"sites": {"La1": {"Vzz_1e21_V_per_m2": 15.3, "asymmetry": 0.39, "isotope": "139La", "quadrupole_coupling_size_MHz": 76.0, "highest_NQR_line_MHz": 16.0}, "La2": {"Vzz_1e21_V_per_m2": 3.93, "asymmetry": 0.92, "isotope": "139La", "quadrupole_coupling_size_MHz": 19.6, "highest_NQR_line_MHz": 3.81}, "La3": {"Vzz_1e21_V_per_m2": 6.08, "asymmetry": 0.68, "isotope": "139La", "quadrupole_coupling_size_MHz": 30.3, "highest_NQR_line_MHz": 6.18}, "Co": {"Vzz_1e21_V_per_m2": -9.25, "asymmetry": 0.36, "Vzz_axis": "at 78° to its shortest bond (to La)", "isotope": "59Co", "quadrupole_coupling_size_MHz": 93.9, "highest_NQR_line_MHz": 19.9}, "Ru": {"Vzz_1e21_V_per_m2": -3.76, "asymmetry": 0.83, "isotope": "101Ru", "quadrupole_coupling_size_MHz": 41.8, "highest_NQR_line_MHz": 11.4}}}, "structure": {"cell": {"a": 12.428, "b": 8.678, "c": 6.567, "beta": 102.33}, "sites": [["La", "4i", 0.162, 0, 0.7843], ["La", "4i", 0.4078, 0, 0.24], ["La", "8j", 0.1266, 0.2133, 0.2859], ["Co", "4i", 0.3164, 0, 0.5905], ["Ru", "2a", 0, 0, 0]], "relaxed_in": "r²SCAN", "starting_structure": "a calculated one from the Alexandria database"}, "ground_state": {"method": "r²SCAN", "program": "dft", "energy_above_hull_meV_per_atom": 89, "magnetic_order": "none"}, "notes_on_the_results": {"notes": ["By Löwdin's projections, Co's d orbitals hold 7.98 electrons, and dxy + dx²−y² − (dxz + dyz)/2 − dz² is −0.02, with z along the axis of Vzz. These counts move charge from anions to cations, so they compare only between sites with like neighbours, and to about 0.03 electron. A positive imbalance makes Vzz more positive, but uneven p orbitals, which aren't counted, often outweigh it.", "Where the asymmetry is near 1, Vzz's sign and axis say little.", "The remaining notes are on the crystal's structure and ground state.", "The crystal's relaxation moved far from the starting structure."]}, "run_times": {"this_property": ["r²SCAN single point with electric field gradients, 2 runs (11 atoms): 19 s (288 k-points) and 39 s (576 k-points) on 16 vCPUs (AMD EPYC).", "r²SCAN single point (11 atoms, 288 k-points): 28 s on 16 vCPUs (AMD EPYC).", "Together these used 23 vCPU-minutes."]}}